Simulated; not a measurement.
{"formula": "Rb2ThRe2N6", "space_group": "C2/m", "property": "spin–orbit splittings at the band edges", "method": {"name": "r²SCAN with spin–orbit coupling", "program": "dft", "known_error": "In our tests on 11 semiconductors with no atom heavier than tellurium, r²SCAN's split-off energies were typically 5% under the measured ones (in Carrier and Wei, arXiv:cond-mat/0403409), while its gaps are usually too narrow, and its spin splittings have had only one test against measurement (Sakano et al., arXiv:1205.3005)."}, "notes": ["The bands, and so the gap, were made self-consistent with spin–orbit coupling, with no atom moved.", "The crystal has an inversion, which with time reversal keeps every level twofold, so no band's spins are split.", "Coordinates of k are in the reciprocal axes of the conventional cell.", "The remaining notes are on the crystal's structure and ground state.", "The gap in r²SCAN is typically 20 to 30% too narrow, by our tests."], "structure": {"cell": {"a": 11.014, "b": 6.316, "c": 7.418, "beta": 121.36}, "sites": [["Rb", "4i", 0.2126, 0, 0.6726], ["Th", "2a", 0, 0, 0], ["Re", "4i", 0.4437, 0, 0.2897], ["N", "4i", 0.2584, 0, 0.1844], ["N", "8j", 0.0106, 0.2642, 0.2432]], "relaxed_in": "r²SCAN", "starting_structure": "a calculated one from the Alexandria database"}, "values": {"r²SCAN_gap_without_the_coupling_eV": 1.43, "r²SCAN_gap_with_the_coupling_eV": 1.4, "valence_top_at": "Γ", "conduction_bottom_at": "zone-boundary point k = (0.5, 0.5, 0)", "valence_spin_splitting_meV": 0, "valence_spin_splitting_coefficient_α_eV_Å": 0, "conduction_spin_splitting_meV": 0, "conduction_spin_splitting_coefficient_α_eV_Å": 0}, "ground_state": {"method": "r²SCAN", "program": "dft", "energy_above_hull_meV_per_atom": 33, "magnetic_order": "none"}, "notes_on_the_results": {"notes": ["Without the coupling, neither edge is a threefold level that lies clear of the other bands, so no split-off energy is given."]}, "run_times": {"this_property": ["r²SCAN+SOC single point with band energies (11 atoms, 45 k-points, with a search for the band edges over many further k-points): 25 s on 16 vCPUs (Intel Xeon)."]}}